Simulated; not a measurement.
{"step": "N2H4* → NH2NH* + H*", "covered_by": "(EtCp)*, 3 in the cell, or 1.8 a nm²", "abbreviations": {"EtCp": "ethylcyclopentadienyl, C7H9"}, "face": "Ru(10-15)", "about": "Part of a network of reactions for the thermal atomic layer deposition of Ru on itself. The slab was cut from the crystal at rev-vdW-DF2's lattice (a = 2.711, c = 4.276 Å), and is 7.2 Å thick, with its lowest 50% of atoms held. It has narrow (0001) terraces, between steps of both close-packed sorts. In rev-vdW-DF2's tests of this slab with Cl, CO and an adatom, a finer k-mesh than the energies' moved an energy of adsorption by up to 0.01 eV (0.6%), a wider cell (where the site was the same) by 0.01 eV (0.6%), and more held layers by 0.13 eV (7.0%), where the percentages are of those energies' mean size.", "method": "Plane-wave PAW DFT in our DFT code. rev-vdW-DF2 made the structures and vibrations, from starts that learned potentials proposed, and r²SCAN+rVV10, optB88-vdW and RPBE are single points on those structures. optB88-vdW is close kin to rev-vdW-DF2, so their agreement shows little. RPBE has no dispersion, so it binds large fragments too weakly, to the slab and to each other. A star marks what is adsorbed. Energies are electronic, with no zero-point energy unless they say so. PET-MAD ran with D3 dispersion. The slab is Ru100, with its lowest 50 atoms held, in a cell of 1.69 nm² by 25 Å, with a dipole correction. Its k-mesh is 2×2 shifted for structures and 2×2 shifted for energies, which are extrapolated from a Gaussian smearing of 0.2 eV. Each energy had a search for lower electronic states. rev-vdW-DF2's also tested for a magnet, and the other methods have spin only where it found one. In a bond or a structure the slab's atoms are marked (s) and the layer's (l), and z is from the slab's highest atom under the layer alone. Atoms count as bonded within 1.22 times the sum of their covalent radii plus 0.1 Å, and hollows of different stacking aren't told apart. Wavenumbers are with the slab held still, so by the reduced mass the stretch of a bond to one of its atoms is too low, by up to about half where that atom is much the lighter. The layer is held still too, so the stretch of a heavy atom's bond to one of its light atoms can be several times too low. The layer's copies are spectators, and whatever the equation names is added to them. Every structure has that same count, which stay whole on the slab but are arranged anew, and its energy is taken against the layer alone, as its own search arranged it, which needn't be the lowest way. What is added can squeeze the spectators into the rest of a small cell, which can cost more than on a wide face at this coverage. Only a metal atom that is added, bare or in a complex, may bond to spectators, and not if one of its ligands is their like. Any other bond to one counts as another species, and so as another step. Whether such a layer would form, or last at a process's temperature, isn't tested here. Each reactant and product is at its lowest found, in a cell of its own with the whole layer.", "the_layer_alone_in_rev-vdW-DF2": {"copies_by_their_bonds": {"C to 1 Ru (×4)": 2, "C to 1 Ru (×5)": 1}}, "search": "The learned potential PET-MAD began 18 scans and 40 guesses with the bonds half made, tried tops in 64 further arrangements of the spectators, and refined the lowest. DFT tried 2 of its lowest paths, and a lower one may exist. Moves between sites, of the spectators too, are taken to be faster than the step.", "known_errors": ["Against 15 barriers of small molecules on Ru, Rh, Ir and NiAl, derived from measurements (three are those of functionals that match molecular beams, one of them RPBE), the mean absolute error was 0.41 eV (46% of the mean size) in rev-vdW-DF2, 0.50 (55%) in r²SCAN+rVV10, 0.35 (39%) in optB88-vdW and 0.16 (18%) in RPBE. On average rev-vdW-DF2 put the 7 from the gas 0.56 eV (77%) too low, the 5 splittings on the surface 0.29 eV (31%) too low and the 3 recombinations 0.28 eV (22%) too high. In rev-vdW-DF2, 29 differences between them of over 0.2 eV (0.87 on average) were 58% off, and 86% had the right sign. So rev-vdW-DF2 missed our pass mark (0.2 eV and 25%, with differences under 50% off and 85% right in sign). RPBE met it. Trends between faces are barely tested. No measured case had a halogen, a precursor or a large ligand, or was on Mo or a silicide.", "That check is of clean faces. Among spectators only two values were checked, water's binding among O on Ru and CO's barrier to burning among O on Rh (with 0.44 of a layer, against the measured 0.5), and the mean absolute error was 0.18 eV (20% of the mean size) in rev-vdW-DF2, 0.33 (37%) in r²SCAN+rVV10, 0.18 (21%) in optB88-vdW and 0.27 (30%) in RPBE. These are too few for a pass.", "A lower arrangement may exist. A fragment that is no step's reactant has seldom had such a start.", "Of 161 random states and tops on covered faces, a search twice as long from another seed found one lower by over 0.1 eV for 29 (18%), by 1.12 eV at most, and only a higher one for 25. It found one for 1 of the 2 that had none.", "In 14 random cases with no spin in the narrower cells, VASP's r²SCAN+rVV10 gave the saddles' heights over their two ends within 0.008 eV of this program's on average (1.0% of their mean size), and 0.04 eV at worst."], "outcome": "The top is a saddle that was converged on DFT's forces, with a negative curvature along its mode. DFT relaxations from its two sides gave the structures before and after it. Those could stop at 0.05 eV/Å, so either may be a shelf and no true minimum.", "top_above_the_reactants_eV": {"covered": {"rev-vdW-DF2": 0.62, "r²SCAN+rVV10": 0.67, "optB88-vdW": 0.68, "RPBE": 0.82, "range": "0.20 eV, 29% of their mean size (0.06 eV without RPBE)"}, "clean": {"rev-vdW-DF2": 0.68, "r²SCAN+rVV10": 0.74, "optB88-vdW": 0.71, "RPBE": 0.81}}, "top_above_the_free_molecule_eV": {"covered": {"rev-vdW-DF2": -0.85, "r²SCAN+rVV10": -0.91, "optB88-vdW": -0.81, "RPBE": 0.34, "range": "1.25 eV, 172% of their mean size (0.10 eV without RPBE)", "signs": "differ, but only by RPBE's"}, "clean": {"rev-vdW-DF2": -1.37, "r²SCAN+rVV10": -1.5, "optB88-vdW": -1.28, "RPBE": -0.39}}, "top_above_the_products_eV": {"covered": {"rev-vdW-DF2": 1.61, "r²SCAN+rVV10": 1.79, "optB88-vdW": 1.49, "RPBE": 1.44, "range": "0.35 eV, 22% of their mean size (0.30 eV without RPBE)"}, "clean": {"rev-vdW-DF2": 1.23, "r²SCAN+rVV10": 1.36, "optB88-vdW": 1.23, "RPBE": 1.21}}, "reaction_energy_eV": {"covered": {"rev-vdW-DF2": -0.99, "r²SCAN+rVV10": -1.12, "optB88-vdW": -0.8, "RPBE": -0.62, "range": "0.50 eV, 57% of their mean size (0.32 eV without RPBE)", "signs": "agree"}, "clean": {"rev-vdW-DF2": -0.56, "r²SCAN+rVV10": -0.62, "optB88-vdW": -0.52, "RPBE": -0.41}}, "rise_of_the_top_from_the_clean_face_eV": {"rev-vdW-DF2": 0.52, "r²SCAN+rVV10": 0.59, "optB88-vdW": 0.47, "RPBE": 0.73, "range": "0.26 eV, 45% of their mean size (0.12 eV without RPBE)", "signs": "agree"}, "rates": {"about": "By transition-state theory, at kT/h over the highest in free energy of the top and the two sides, with no tunnelling, diffusion or count of equivalent paths. Where two fragments meet, a constant is per site, and is to be multiplied by both coverages. The adsorbate's atoms vibrate harmonically on a rigid slab, with imaginary modes and those under 50 cm⁻¹ raised to that, which understates the entropy of what is loosely bound. They leave out the layer's own vibrations and the entropy of its arrangements.", "°C": [200, 300, 400], "forward": {"rev-vdW-DF2_zero_point_change_to_the_top_eV": -0.26, "rev-vdW-DF2_prefactor_over_the_top_at_300_°C_per_s": "5.2e+12", "log10_rate_constant_per_s": {"rev-vdW-DF2": [8.8, 9.6, 10.1], "r²SCAN+rVV10": [8.2, 9.1, 9.7], "optB88-vdW": [8.1, 9.0, 9.6], "RPBE": [6.6, 7.8, 8.6], "range": [2.2, 1.8, 1.5], "range_without_RPBE": [0.7, 0.6, 0.5]}}, "backward": {"rev-vdW-DF2_zero_point_change_to_the_top_eV": -0.11, "rev-vdW-DF2_prefactor_over_the_top_at_300_°C_per_s": "3.5e+13", "log10_rate_constant_per_s": {"rev-vdW-DF2": [-2.5, 0.4, 2.4], "r²SCAN+rVV10": [-4.5, -1.2, 1.0], "optB88-vdW": [-1.2, 1.4, 3.3], "RPBE": [-0.7, 1.9, 3.7], "range": [3.8, 3.1, 2.7], "range_without_RPBE": [3.3, 2.6, 2.3]}}, "from_the_gas": {"about": "Of an ideal gas that is trapped at every collision, and then either leaves or takes this step, on 15 sites a nm². It assumes a free way to where the path begins, which may be a ready hole in the layer, so the real chance may be orders of magnitude lower.", "collisions_per_site_and_s_at_10_Pa": [14000.0, 13000.0, 12000.0], "log10_chance_per_collision_if_the_way_in_is_free": {"rev-vdW-DF2": [0.0, 0.0, 0.0], "r²SCAN+rVV10": [0.0, 0.0, 0.0], "optB88-vdW": [0.0, 0.0, 0.0], "RPBE": [-5.8, -5.3, -5.0], "range": [5.8, 5.3, 5.0], "range_without_RPBE": [0.0, 0.0, 0.0]}}}, "in_rev-vdW-DF2": {"apart": {"N2H4*": "N to 1 Ru (×2)", "H*": "H to 3 Ru", "NH2NH*": "N to 2 Ru; N to 1 Ru"}, "along_the_path": {"before": {"eV_against_the_top_on_the_structures_mesh": -0.61, "parting_N4–H5_Å": 1.05, "bonded": "N to 1 Ru (×2)"}, "top": {"eV_against_the_top_on_the_structures_mesh": 0.0, "parting_N4–H5_Å": 1.52, "bonded": "N to 1 Ru (×2); H to 1 Ru"}, "after": {"eV_against_the_top_on_the_structures_mesh": -0.87, "parting_N4–H5_Å": 3.04, "bonded": "N to 1 Ru (×2); H to 3 Ru"}}, "at_the_top": {"bonds_to_the_slab_Å": {"N1–Ru(s)": [2.21], "N4–Ru(s)": [2.06], "H5–Ru(s)": [1.92]}, "own_bonds_Å": {"N1–H2": 1.03, "N1–H3": 1.04, "N1–N4": 1.44, "N4–H6": 1.03}, "bader_charge_e": -0.24, "bader_charges_e": {"N1": -0.69, "H2": 0.37, "H3": 0.36, "N4": -0.68, "H5": 0.06, "H6": 0.35}, "work_function_eV": {"the_layer_alone": 3.8, "with_it": 3.57}, "wavenumbers_cm-1": "1083i 129 181 228 292 364 455 513 652 798 906 1040 1189 1280 1525 3111 3327 3358", "to_the_nearest_spectators_Å": ["H6–H(l) 2.49", "H3–H(l) 2.59", "H2–H(l) 2.94"], "structure_Å": "N1 0.00 0.00 1.63; H2 0.21 0.34 2.58; H3 -1.03 -0.07 1.49; N4 0.62 -1.28 1.40; H5 -0.21 -1.70 0.20; H6 0.40 -1.96 2.13; Ru(s) 0.84 1.24 0.01; Ru(s) 2.15 -1.15 0.02; Ru(s) -1.21 -2.90 -0.91; H(l) 0.46 -4.20 3.23; H(l) -3.47 0.52 2.14; H(l) 0.40 3.28 2.46"}}, "notes": ["Some of the clean face's values are from a cell of another width."], "doubts": ["The barrier to getting through the layer from the gas has no estimate here, and may be what limits this step."], "run_times": ["a search for a fragment's layers with the learned potential PET-MAD (260 atoms): 8,901 s on 16 vCPUs (AMD EPYC).", "anneals by molecular dynamics, and relaxations with a learned potential, and not DFT (148 atoms): 145 s on one shared H100.", "relaxations with a learned potential, and not DFT (148 atoms): 2 s on one shared H100.", "rev-vdW-DF2 relaxation of a slab in our DFT code, 4 runs (148 atoms): 426 to 940 s each on 16 vCPUs (AMD EPYC).", "rev-vdW-DF2 single point on a slab in our DFT code, with a search for lower electronic states, 4 runs (148 to 154 atoms): 83 to 1,580 s each on 16 vCPUs (AMD EPYC, Intel Xeon).", "a search for a fragment's poses with the learned potential PET-MAD (106 atoms): 258 s on 16 vCPUs (AMD EPYC).", "a search for a step's saddles with the learned potential PET-MAD, 2 runs (106 to 154 atoms): 993 to 1,207 s each on 16 vCPUs (AMD EPYC, Intel Xeon).", "a search for a fragment's poses among spectators with the learned potential PET-MAD (154 atoms): 907 s on 16 vCPUs (AMD EPYC).", "rev-vdW-DF2 search for a saddle and its ends in our DFT code, with the learned potential PET-MAD choosing the steps (154 atoms): 2,276 s on 16 vCPUs (Intel Xeon).", "r²SCAN+rVV10 single point on a slab in our DFT code, with a search for lower electronic states, 2 runs (148 to 154 atoms): 333 to 662 s each on 16 vCPUs (AMD EPYC, Intel Xeon).", "optB88-vdW single point on a slab in our DFT code, with a search for lower electronic states, 2 runs (148 to 154 atoms): 99 to 184 s each on 16 vCPUs (Intel Xeon).", "RPBE single point on a slab in our DFT code, with a search for lower electronic states, 2 runs (148 to 154 atoms): 82 to 281 s each on 16 vCPUs (Intel Xeon).", "rev-vdW-DF2 force constants of an adsorbate by finite differences in our DFT code (154 atoms): 1,666 s on 16 vCPUs (Intel Xeon)."]}